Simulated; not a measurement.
{"formula": "PdAu3F9", "space_group": "Cc", "property": "relaxed structure and formation energy", "method": {"name": "r²SCAN", "program": "dft", "known_error": "On oxides and halides in our tests, it missed measured formation enthalpies by 0.07 eV per atom and volumes by 1% on average. Its competing phases and elements may have used any of our builds. Put on one zero, their energies agreed within 0.13 meV per atom in nine of ten, but about one magnetic run in fifty ended in another state."}, "notes": ["In our tests the cohesive energies of 22 transition metals missed by 0.4 eV per atom on average, and a compound carries its elements' errors in proportion.", "A label such as Au1 counts that element's sites, in the structure's order.", "The formation energy is relative to fcc Pd (ferromagnetic in r²SCAN, unlike the real metal; the moments lower that metal by about 10 meV per Pd atom), fcc Au and F₂ molecules.", "Our list of phases has no other structure of this formula, so none was compared."], "caution": "Some of these results are doubtful; see the notes after them.", "structure": {"cell": {"a": 14.232, "b": 7.771, "c": 9.27, "beta": 127.73}, "sites": [["Pd", "4a", 0, 0.1563, 0], ["Au", "4a", -0.0087, 0.3827, 0.6429], ["Au", "4a", 0.2341, 0.1292, 0.6316], ["Au", "4a", 0.3096, 0.4312, 0.6626], ["F", "4a", 0.0542, 0.1217, 0.2419], ["F", "4a", 0.0261, 0.4048, 0.0409], ["F", "4a", 0.1432, 0.2342, 0.709], ["F", "4a", 0.1634, 0.1231, 0.0832], ["F", "4a", 0.1663, 0.4694, 0.4197], ["F", "4a", 0.3417, 0.316, 0.414], ["F", "4a", 0.3381, 0.023, 0.5801], ["F", "4a", 0.4543, 0.4033, 0.9245], ["F", "4a", 0.4337, 0.3171, 0.2375]], "relaxed_in": "r²SCAN", "before_relaxation": {"source": "a calculated one from the Alexandria database", "space_group": "Cc", "cell": {"a": 14.409, "b": 7.648, "c": 10.825, "beta": 127.92}, "sites": [["Pd", "4a", 0, 0.167, 0], ["Au", "4a", 0.009, 0.3961, 0.6829], ["Au", "4a", 0.2424, 0.1368, 0.6521], ["Au", "4a", 0.3252, 0.4455, 0.6811], ["F", "4a", 0.021, 0.1123, 0.1901], ["F", "4a", 0.0359, 0.4189, 0.0631], ["F", "4a", 0.1475, 0.2373, 0.7182], ["F", "4a", 0.1707, 0.1226, 0.1064], ["F", "4a", 0.1931, 0.4842, 0.4601], ["F", "4a", 0.336, 0.2914, 0.3917], ["F", "4a", 0.3528, 0.0344, 0.6133], ["F", "4a", 0.4574, 0.4133, 0.9165], ["F", "4a", 0.4656, 0.2913, 0.2875]]}}, "values": {"formation_energy_eV_per_atom": -1.073, "energy_above_hull_meV_per_atom": 125, "cohesive_energy_eV_per_atom": 2.79, "band_gap_eV": 0.0, "states_at_fermi_level_per_eV_per_atom": 0.07, "unenhanced_sommerfeld_coefficient_mJ_per_K2_per_mol_of_atoms": 0.17, "density_g_per_cm3": 7.11, "volume_Å3_per_atom": 15.59, "magnetic_order": "none", "formation_energy_with_spin_orbit_eV_per_atom": -1.08, "band_gap_with_spin_orbit_eV": 0.0, "states_at_fermi_level_with_spin_orbit_per_eV_per_atom": 0.09, "dimensions_of_bonding": 3, "is_polar": true, "nearest_neighbours_Å": {"Pd–F": 1.89, "Au–F": 1.92}, "neighbours": {"Pd": "6 F at 1.89 to 2.05 Å [PdF₆ octahedron, angles 83 to 95°]", "Au1": "6 F (4 at 2.11 to 2.18, 1 at 2.51 and 1 at 2.83 Å)", "Au2": "3 F (1 at 1.99, 1 at 2.00 and 1 at 2.12 Å) and 1 Au at 2.52 Å [AuF₃, flat, with angles of 84, 97 and 174°]", "Au3": "4 F (2 at 1.92 to 2.02, 1 at 2.43 and 1 at 2.76 Å, the nearest two 175° apart) and 1 Au at 2.52 Å [AuF₄, with angles of 71 to 175°; 1 more F at 2.86 Å]", "F1": "1 Pd at 1.89 Å", "F2 and F4": "1 Pd at 1.96 to 1.97 Å and 1 Au at 2.11 to 2.12 Å (Pd–F–Au 120 to 142°)", "F3 and F7": "2 Au at 1.99 to 2.18 Å (150 to 156° apart)", "F5": "2 Au at 1.92 and 2.51 Å (161° apart)", "F6": "1 Pd at 1.89 Å and 1 Au at 2.76 Å (Pd–F–Au 112°)", "F8": "2 Au at 2.02 and 2.83 Å and 1 Pd at 2.05 Å", "F9": "1 Pd at 2.01 Å and 2 Au at 2.18 and 2.43 Å"}, "shortest_distances_of_other_pairs_Å": {"Pd–Au": 3.13}, "lowest_mixture_of_other_formulas": [{"formula": "PdAu2F8", "space_group": "P2_1/c", "share_of_atoms": 0.846, "formation_energy_eV_per_atom": -1.274, "structure_is_from": "the Materials Project"}, {"formula": "Au3F8", "space_group": "P2_1/c", "share_of_atoms": 0.106, "formation_energy_eV_per_atom": -1.132, "structure_is_from": "the Materials Project"}, {"formula": "Au", "share_of_atoms": 0.048}], "energy_above_that_mixture_meV_per_atom": 125}, "notes_on_the_results": {"notes": ["DFT reaches this structure both by itself and after a learned potential has taken the relaxation's first steps. No distortion of lower symmetry was looked for, except any that an order of spins or orbitals brings, so the crystal may be unstable against one.", "The values with spin–orbit coupling rest on a further run, with no atom moved. All the others leave it out. The coupling's change in the states at the Fermi level is only rough, above all near a band's edge, since its tetrahedra aren't corrected for the bands' curvature. The states vary steeply with energy near the Fermi level, so their average can be far from the density at that level itself.", "The hull is built from a list of measured and predicted phases of these elements, in the same method. Most of those were relaxed by a learned potential and then loosely by DFT, which in a few left the potential's cell as it was. Where a further search of such a phase's structure and magnetic order ended lower and lowers the hull, that result counts.", "The states at the Fermi level are averaged over about 0.1 eV. Its bands overlap so little that this average may be what gives it most of them, so they and the Sommerfeld coefficient are only rough.", "The crystal's relaxation moved far from the starting structure.", "Through its 6 F, Pd shares an edge with 1 Au, and corners with 5 Au. Through its 6 F, Au1 shares corners with 3 Pd and 5 Au (Au–F–Au 123 to 161°). Through its 3 F, Au2 shares corners with 1 Pd and 2 Au (Au–F–Au 150 to 156°). Through its 4 F, Au3 shares an edge with 1 Pd, and corners with 1 Pd and 3 Au (Au–F–Au 123 to 161°).", "No lower state came from starting with parallel or opposed spins. The first, coarse run had moments, which died in the relaxation.", "Any gap is under 0.05 eV, as the valence and conduction bands touch or nearly do. They are at most 0.02 eV apart.", "With spin–orbit coupling it has no gap, as the valence and conduction bands touch.", "Its bands, in r²SCAN, touch or overlap only slightly, and that functional can close a real gap."]}, "run_times": {"relaxation_and_ground_state": ["The learned potential PET-MAD, first guess at the structure, which DFT may not use (26 atoms): 19 s on 4 vCPUs (AMD EPYC).", "r²SCAN single point, 21 runs: from 10 s (26 atoms, 4×4×4 k-mesh, light settings) to 73 s (52 atoms, 32 k-points, spin-polarised, light settings) on 16 vCPUs (AMD EPYC), summing to 12 min.", "r²SCAN single point (26 atoms, 48 k-points, light settings): 32 s on 4 vCPUs (AMD EPYC).", "r²SCAN relaxation, 6 runs (26 atoms, spin-polarised): from 52 s (45 k-points, 3 steps) to 4.0 min (96 k-points, 14 steps) on 16 vCPUs (AMD EPYC), summing to 13 min.", "r²SCAN single point with band energies, 2 runs (26 atoms, 5×5×5 k-mesh): 35 s (bands at 21 k-points) and 95 s (bands at 194 k-points) on 16 vCPUs (AMD EPYC).", "r²SCAN single point with density of states (26 atoms, 60 k-points, 480-point k-mesh for the density of states): 59 s on 16 vCPUs (AMD EPYC).", "r²SCAN+SOC single point with density of states (26 atoms, 60 k-points, 480-point k-mesh for the density of states): 2.6 min on 16 vCPUs (AMD EPYC).", "r²SCAN+SOC single point with band energies (26 atoms, 60 k-points, bands at 12 k-points): 68 s on 16 vCPUs (AMD EPYC).", "Together these used 8.5 vCPU-hours."]}}